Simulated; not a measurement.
{"material": "amorphous C₆₃Si₃₂H₅ at 2.462 g/cm³", "nominal_atomic_percent": {"C": 63.0, "H": 5.0, "Si": 32.0}, "how_its_cells_were_made": "Learned potentials (NEPs) cooled 6 melts of about 105 atoms (starting temperature 3600 to 4000 K) at 8.8 to 130 K/ps, at the stated density. Of several coolings of each, the amorphous one of lowest energy was annealed by the learned potential PET-MAD. The amorphous ones were 4 from NEP89 and 1 from the NEP fitted to PBEsol. VASP, in r²SCAN+rVV10 without spin, then relaxed each glass's atoms at 0 K. Springs hindered gas molecules from forming while it was hot. The density is an input. So fast a quench leaves far more dangling bonds than a real film has, and the composition may really crystallise or unmix.", "remarks": ["Some of these results are doubtful; see the notes after them."], "cell": "Number 4 of 5. One cell's values scatter about the glass's.", "atoms_in_the_cell": {"C": 65, "H": 6, "Si": 33}, "structure": {"method": "A learned potential's quench, last relaxed in r²SCAN+rVV10 by our DFT code.", "cubic_cell_side_angstrom": 10.494, "positions_angstrom": {"C": [[5.43, 4.84, 1.94], [3.96, 2.22, 5.25], [10.11, 2.58, 3.7], [3.97, 10.29, 7.27], [8.62, 8.37, 10.38], [1.37, 10.1, 8.77], [0.26, 5.42, 4.09], [6.99, 4.09, 3.51], [1.32, 7.48, 5.46], [5.24, 10.35, 4.07], [1.39, 0.9, 8.27], [3.44, 2.68, 0.43], [9.99, 3.72, 1.24], [1.69, 8.23, 6.52], [4.19, 9.34, 4.28], [1.68, 3.23, 8.82], [9.32, 8.3, 3.26], [6.23, 0.08, 9.34], [4.48, 2.43, 1.43], [8.0, 6.12, 7.03], [5.5, 0.21, 6.95], [4.53, 8.28, 5.46], [2.18, 4.71, 6.57], [1.29, 1.44, 6.75], [5.37, 3.4, 2.0], [4.06, 0.0, 1.1], [5.8, 9.15, 9.4], [6.37, 5.25, 2.97], [4.67, 3.37, 7.89], [5.56, 0.73, 2.96], [2.9, 10.25, 4.4], [6.5, 5.18, 8.98], [9.76, 9.44, 4.11], [1.9, 1.9, 9.18], [1.07, 7.24, 9.11], [3.17, 4.03, 0.06], [2.04, 8.78, 2.66], [7.35, 4.12, 8.78], [2.17, 9.68, 9.9], [6.12, 0.81, 8.17], [2.99, 0.18, 0.12], [6.43, 8.4, 8.26], [1.71, 9.66, 3.7], [2.31, 4.29, 9.45], [2.09, 8.13, 10.15], [3.22, 5.9, 3.8], [10.49, 4.94, 0.86], [0.32, 3.09, 2.41], [8.61, 7.14, 9.82], [6.53, 1.72, 3.54], [3.84, 6.74, 8.27], [4.87, 9.25, 1.23], [2.75, 1.57, 10.28], [2.76, 5.54, 2.55], [8.78, 1.13, 5.46], [6.35, 3.0, 2.97], [4.63, 1.08, 1.82], [5.13, 5.29, 6.04], [7.79, 4.07, 4.77], [9.34, 9.02, 7.34], [7.46, 8.66, 5.42], [6.5, 6.45, 3.86], [5.09, 8.56, 10.41], [0.47, 10.15, 4.16], [9.72, 3.69, 6.66]], "H": [[3.1, 0.57, 3.68], [3.65, 2.38, 4.21], [3.77, 0.18, 8.26], [9.16, 3.19, 0.77], [0.98, 2.34, 1.96], [6.44, 0.62, 10.26]], "Si": [[8.77, 9.87, 5.7], [8.48, 1.43, 3.58], [3.83, 8.41, 2.66], [10.14, 6.01, 9.8], [3.98, 3.77, 6.29], [8.44, 0.53, 1.41], [8.75, 7.54, 6.25], [6.33, 2.69, 7.98], [9.0, 4.8, 7.96], [10.21, 7.14, 4.51], [5.61, 1.24, 5.29], [1.12, 8.21, 1.25], [7.4, 8.06, 3.68], [7.25, 6.77, 8.58], [3.5, 8.31, 7.01], [8.07, 2.69, 6.19], [1.01, 3.31, 7.09], [4.96, 5.22, 7.97], [2.23, 5.81, 8.27], [8.11, 9.22, 8.77], [9.65, 4.1, 4.77], [9.5, 8.98, 1.42], [6.57, 9.67, 2.14], [1.0, 4.89, 2.44], [3.84, 7.26, 10.06], [1.87, 5.75, 5.06], [6.92, 5.45, 5.59], [3.93, 5.44, 1.08], [0.15, 1.26, 5.13], [0.58, 8.69, 7.9], [2.92, 0.82, 6.01], [6.04, 8.94, 6.47], [4.77, 6.57, 4.7]]}}, "density": {"method": "It's an input.", "g_per_cm3": 2.46}, "pressure": {"method": "The static pressure at that density, in r²SCAN+rVV10 by our DFT code.", "known_error": "It was within 1.5 GPa of VASP's in 19 films. It depends on the quench, and isn't a prediction of a deposited film's stress.", "gpa": -1.0}, "thermal_conductivity": {"method": "Calculated by the harmonic theory of Allen and Feldman, in r²SCAN+rVV10 without spin, by our plane-wave PAW DFT code. That relaxed the cell's atoms again at its volume, to 0.003 eV/Å, and found its force constants by perturbation theory, at 500 eV and the k-point (¼, ¼, ¼). They were interpolated to 4×4×4 wavevectors. The long-ranged forces of the Born charges are left out in this cell, where the filled and empty levels at that k-point, which may be a defect's, lie within 0.5 eV, and the levels there are smeared by 0.05 eV. A mode's diffusivity sums its couplings to the others by the heat flux, and we gave that sum's delta function a Gaussian's standard deviation of 1.9 meV, which is four spacings of the lower half of the modes. The modes have Bose–Einstein statistics, and the structure is frozen at every temperature. Anharmonicity, the long free paths of sound waves, any electrons' heat and a film's interfaces are left out.", "known_error": "It failed its check, and can read far too low. For 17 films of silicon nitride, silicon and carbon at room temperature, it gave a median 0.7 of the measured value, and 0.4 to 1.0 for eight in ten. It told them apart no better than one constant does. Hydrogenated silicon came out at a third of the measured value, and a bulk diamond-like carbon at under a tenth. Three carbon films read 0.8 to 1.5 at room temperature, and 0.4 to 0.9 at 100 K.", "cautions": ["Some of these results are doubtful; see the notes after them."], "at_300_k_w_per_m_k": 1.05, "along_x_y_and_z_at_300_k_w_per_m_k": [1.0, 1.14, 1.02], "by_temperature_w_per_m_k": {"100 K": 0.415, "150 K": 0.662, "200 K": 0.841, "250 K": 0.966, "300 K": 1.05, "400 K": 1.16, "500 K": 1.22, "600 K": 1.26}, "notes_on_the_results": {"cautions": ["In this cell, halving or doubling the Gaussian changes the value at 100 K by 17%."]}}, "notes_on_the_results": {"remarks": ["1 of the 6 melts ended with crystallites or stacked layers, and is left out."]}, "run_times": ["r²SCAN+rVV10 relaxation, perturbation theory and Allen–Feldman sums in our DFT code (104 atoms): 503 s on 16 vCPUs (AMD EPYC)."]}